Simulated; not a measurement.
{"material": "Zn0.67Mg0.33O with Be on 16.7% of the cation sites, stress-free", "wanted": "its permittivity, stiffness and piezoelectric constants", "series": ["Zn0.67Mg0.33O with n Be on cation sites, in a cell of 48 formula units, stress-free: the number n changes", "Zn0.67Mg0.33O with 8 X on cation sites, in a cell of 48 formula units, stress-free: the element X changes"], "method": "Plane-wave PAW DFT in our DFT code, at 0 K, in a neutral periodic cell of 48 formula units, Zn24Mg16Be8O48, with a smooth cutoff centred at 570 eV (510 in HSE06). Structures were searched with the learned potential PET-MAD, and relaxed on the forces of r²SCAN+rVV10. The cations are in one fixed quasi-random arrangement. The cell's a and c are relaxed, and it keeps its hexagonal shape. Values in r²SCAN, PBEsol, LDA and HSE06 are each relaxed again in that functional, on its own lattice. Gaps are between the last filled and the first empty level on four k-points that include Γ, after a search for lower electronic states. Optical permittivities and Born charges are by perturbation theory, on k-points that our DFT code refines. The ions' harmonic response, the stiffness and the Berry phases are by finite differences on a shifted 2×2×2 k-mesh, and in HSE06 on those four points.", "definitions": "Permittivities are relative and at fixed strain, stiffnesses are at fixed field, and piezoelectric constants are the proper ones. All are those of one domain, with no part from moving walls, hopping defects or a change of phase. Axis 3 is c, from a cation to the anion that it bonds along c, and the tensors are averaged about it. d33f = e33/C33 and e31f = e31 − e33·C13/C33 are a clamped film's, kt² = e33²/(e33² + ε₀·ε33·C33), and the sound speed is the longitudinal one at open circuit. The effective polar frequency is that at which one vibration with all the Born charges' strength would give the ions' part of the permittivity. The shifts are means along axis 3, for a field or a strain along it, and linearity is tested only there. Coordinations are Hoppe's effective ones.", "known_errors": ["Mean errors of r²SCAN+rVV10 against measurements at room temperature, with marks that were set beforehand: undoped wurtzites' stiffness, 5% on 15 values (mark 10%); undoped wurtzites' piezoelectric constants, 17% on 6 values (mark 20%); undoped wurtzites' static permittivity, 8% on 5 values (mark 15%); d33 in wurtzite alloys other than AlScN, 57% on 4 values (mark 30%), which misses; their gain in d33, 37% on 6 changes with doping (mark 50%); wurtzites' optical permittivity, 12% on 11 values (mark 10%) and 37% on 5 changes with doping (mark 50%), which misses.", "For ZnO and its alloys alone, the sizes were off by these amounts: static permittivity +12 to +18% (2 values); constants e +9 to +43% (3 values); constants d +71 to +122% (2 values); stiffness −19 to +14% (5 values); optical permittivity +13 to +20% (7 values).", "Most alloys' measured values are films' or resonators', and laboratories differ by up to about half, so that error may not all be the method's. Strained films, GaN's piezoelectric constants and hosts other than AlN, GaN and ZnO weren't checked against measurements.", "Against denser k-meshes, in three alloys, the semilocal permittivities, stiffnesses and e33 moved by 0.2% at most, and the shears' e by under 2%.", "In 8 polar cells VASP, along our DFT code's patterns of shifts, differed on average by 12.6% in the ions' part of ε33, 1.2% in e33 and 0.3% in C33.", "In 12 nitride alloys, the standard deviation between two or three quasi-random arrangements was 0 to 8% in e33, 1 to 12% in d33f and 0 to 5% in ε33."], "phases": {"wurtzite": {"static_permittivity_33": {"r²SCAN+rVV10": 8.53, "r²SCAN": 8.67, "PBEsol": 9.14, "LDA": 8.59, "HSE06": 8.62}, "static_permittivity_11": {"r²SCAN+rVV10": 7.47, "r²SCAN": 7.58, "PBEsol": 8.05, "LDA": 7.61, "HSE06": 7.47}, "optical_permittivity_33": {"r²SCAN+rVV10": 3.54, "r²SCAN": 3.52, "PBEsol": 3.9, "LDA": 3.82, "HSE06": 3.3}, "optical_permittivity_11": {"r²SCAN+rVV10": 3.47, "r²SCAN": 3.44, "PBEsol": 3.81, "LDA": 3.73, "HSE06": 3.24}, "e33_C_per_m2": {"r²SCAN+rVV10": 1.44, "r²SCAN": 1.37, "PBEsol": 1.38, "LDA": 1.46, "HSE06": 1.29}, "e31_C_per_m2": {"r²SCAN+rVV10": -0.64, "r²SCAN": -0.61, "PBEsol": -0.62, "LDA": -0.66, "HSE06": -0.57}, "e15_C_per_m2": {"r²SCAN+rVV10": -0.44, "r²SCAN": -0.42, "PBEsol": -0.43, "LDA": -0.47, "HSE06": -0.38}, "d33_pm_per_V": {"r²SCAN+rVV10": 13.3, "r²SCAN": 12.3, "PBEsol": 13.0, "LDA": 13.0, "HSE06": 11.1}, "d31_pm_per_V": {"r²SCAN+rVV10": -6.1, "r²SCAN": -5.6, "PBEsol": -6.0, "LDA": -6.1, "HSE06": -5.1}, "d15_pm_per_V": {"r²SCAN+rVV10": -8.5, "r²SCAN": -7.9, "PBEsol": -8.9, "LDA": -9.2, "HSE06": -6.9}, "d33f_pm_per_V": {"r²SCAN+rVV10": 6.86, "r²SCAN": 6.52, "PBEsol": 6.79, "LDA": 6.64, "HSE06": 6.12}, "e31f_C_per_m2": {"r²SCAN+rVV10": -1.4, "r²SCAN": -1.31, "PBEsol": -1.33, "LDA": -1.43, "HSE06": -1.2}, "thickness_coupling_kt2_percent": {"r²SCAN+rVV10": 11.6, "r²SCAN": 10.4, "PBEsol": 10.4, "LDA": 11.3, "HSE06": 9.4}, "C33_GPa": {"r²SCAN+rVV10": 211, "r²SCAN": 210, "PBEsol": 203, "LDA": 220, "HSE06": 210}, "C11_GPa": {"r²SCAN+rVV10": 225, "r²SCAN": 223, "PBEsol": 213, "LDA": 230, "HSE06": 225}, "C12_GPa": {"r²SCAN+rVV10": 123, "r²SCAN": 119, "PBEsol": 115, "LDA": 127, "HSE06": 115}, "C13_GPa": {"r²SCAN+rVV10": 111, "r²SCAN": 108, "PBEsol": 105, "LDA": 116, "HSE06": 104}, "C44_GPa": {"r²SCAN+rVV10": 52, "r²SCAN": 53, "PBEsol": 48, "LDA": 51, "HSE06": 55}, "sound_speed_along_c_km_per_s": {"r²SCAN+rVV10": 7.27, "r²SCAN": 7.25, "PBEsol": 7.12, "LDA": 7.32, "HSE06": 7.22}, "gap_eV": {"r²SCAN+rVV10": 2.57, "r²SCAN": 2.6, "PBEsol": 1.99, "LDA": 2.12, "HSE06": 3.82}, "lattice_constants_A": {"r²SCAN+rVV10": [3.149, 5.006], "r²SCAN": [3.157, 5.021], "PBEsol": [3.155, 5.026], "LDA": [3.117, 4.969], "HSE06": [3.162, 5.025]}, "what_explains_them_in_r²SCAN+rVV10": {"c_over_a": 1.59, "mean_u": 0.3838, "least_and_most_buckling_of_a_column_A": [0.49, 0.72], "volume_per_cation_site_A3": 21.5, "density_g_per_cm3": 4.502, "by_element": {"Zn": {"coordination": 4.0, "bond_A": 1.966, "bader_charge_e": 1.27, "born_charge_11_33_e": [1.98, 2.05], "shift_against_O_pm_per_MV_per_cm": 0.3, "shift_against_O_pm_per_percent_of_strain": 1.38}, "Mg": {"coordination": 4.0, "bond_A": 1.951, "bader_charge_e": 1.73, "born_charge_11_33_e": [1.89, 1.97], "shift_against_O_pm_per_MV_per_cm": 0.29, "shift_against_O_pm_per_percent_of_strain": 1.61}, "Be": {"coordination": 3.9, "bond_A": 1.7, "bader_charge_e": 1.77, "born_charge_11_33_e": [1.92, 1.93], "shift_against_O_pm_per_MV_per_cm": 0.26, "shift_against_O_pm_per_percent_of_strain": 0.13}, "O": {"coordination": 3.6, "bond_A": 1.886, "bader_charge_e": -1.51, "born_charge_11_33_e": [-1.94, -2.0]}}, "largest_shear_stress_that_the_held_shape_leaves_GPa": 0.4, "effective_polar_frequency_11_33_per_cm": [469, 432], "ions'_part_of_the_permittivity_33": {"linear": 4.99, "between fields of ±1 MV/cm": 4.99}, "with_the_ions_clamped": {"e33_C_per_m2": -0.45, "C33_GPa": 316}, "ions'_part_of_e33_C_per_m2": {"linear": 1.89, "between strains of ±0.5%": 1.89}}}}, "changes": {"from": "ZnO with Mg on 33.3% of the cation sites, stress-free", "the wurtzite phase's static permittivity along c": {"r²SCAN+rVV10": 0.31, "r²SCAN": 0.35, "PBEsol": 0.12, "LDA": 0.1, "HSE06": 0.56, "methods_agree_on_the_sign": "yes"}, "the wurtzite phase's e33, in C/m²": {"r²SCAN+rVV10": -0.01, "r²SCAN": -0.02, "PBEsol": 0.0, "LDA": 0.01, "HSE06": -0.02, "methods_agree_on_the_sign": "too close to tell"}, "the wurtzite phase's d33 with its plane clamped, in pm/V": {"r²SCAN+rVV10": -0.49, "r²SCAN": -0.52, "PBEsol": -0.47, "LDA": -0.38, "HSE06": -0.53, "methods_agree_on_the_sign": "yes"}, "the wurtzite phase's thickness coupling kt², in %": {"r²SCAN+rVV10": -1.2, "r²SCAN": -1.3, "PBEsol": -0.8, "LDA": -0.6, "HSE06": -1.5, "methods_agree_on_the_sign": "yes"}, "the wurtzite phase's C33, in GPa": {"r²SCAN+rVV10": 14, "r²SCAN": 13, "PBEsol": 13, "LDA": 14, "HSE06": 12, "methods_agree_on_the_sign": "yes"}}, "r²SCAN+rVV10_structure_of_the_wurtzite_phase": {"cell_A": [[9.448, 0.0, 0.0], [0.0, 10.909, 0.0], [0.0, 0.0, 10.013]], "fractional_positions": {"Zn": "0.9918 0.0021 0.9986; 0.1687 0.2511 0.9941; 0.0015 0.1715 0.2605; 0.9925 0.0026 0.5006; 0.9984 0.1835 0.7417; 0.1621 0.9147 0.2492; 0.9942 0.4990 0.5081; 0.9918 0.6595 0.7410; 0.1624 0.9155 0.7544; 0.3280 0.1737 0.2618; 0.5110 0.4222 0.2436; 0.5073 0.2466 0.4968; 0.3358 0.4953 0.9941; 0.5090 0.7401 0.9923; 0.5056 0.9161 0.2592; 0.5094 0.7497 0.5069; 0.5055 0.9069 0.7449; 0.8284 0.2596 0.9926; 0.6748 0.1597 0.2562; 0.8336 0.2525 0.5068; 0.6702 0.1661 0.7448; 0.8361 0.9042 0.2660; 0.6769 0.5087 0.5094; 0.8306 0.9048 0.7374", "Mg": "0.1598 0.4219 0.2540; 0.9986 0.4999 0.9880; 0.1591 0.7482 0.0112; 0.1536 0.7482 0.4890; 0.3368 0.0023 0.0003; 0.5054 0.2562 0.0012; 0.3338 0.0055 0.5006; 0.3292 0.1747 0.7407; 0.5088 0.4259 0.7499; 0.3325 0.6664 0.2515; 0.3296 0.4911 0.5048; 0.3283 0.6624 0.7502; 0.6707 0.9963 0.9983; 0.8330 0.4261 0.2392; 0.8329 0.7410 0.9962; 0.6754 0.6663 0.2467", "Be": "0.1635 0.2613 0.5102; 0.1637 0.4146 0.7479; 0.9923 0.6661 0.2532; 0.6688 0.9917 0.5083; 0.8316 0.4246 0.7583; 0.6683 0.5028 0.9868; 0.8235 0.7450 0.5025; 0.6753 0.6557 0.7504", "O": "0.9930 0.0031 0.1977; 0.1644 0.2565 0.1876; 0.0192 0.1801 0.4586; 0.1608 0.4026 0.4473; 0.9954 0.0077 0.6959; 0.1656 0.2736 0.6783; 0.9965 0.1706 0.9371; 0.1661 0.4157 0.9156; 0.0006 0.5214 0.1910; 0.1453 0.7372 0.2110; 0.9726 0.6720 0.4329; 0.1650 0.9197 0.4441; 0.9969 0.4801 0.7071; 0.1616 0.7482 0.6842; 0.0016 0.6669 0.9333; 0.1659 0.9165 0.9516; 0.3351 0.0022 0.1989; 0.5043 0.2479 0.1981; 0.3122 0.1826 0.4602; 0.5089 0.4206 0.4431; 0.3346 0.9994 0.6950; 0.5029 0.2572 0.6916; 0.3393 0.1704 0.9363; 0.5221 0.4279 0.9448; 0.3322 0.4977 0.1922; 0.5033 0.7482 0.1920; 0.3342 0.6644 0.4481; 0.5181 0.9268 0.4565; 0.3141 0.4889 0.7002; 0.5216 0.7250 0.7038; 0.3279 0.6681 0.9458; 0.5024 0.9124 0.9402; 0.6750 0.9926 0.1909; 0.8348 0.2553 0.1902; 0.6755 0.1402 0.4536; 0.8302 0.4159 0.4314; 0.6673 0.9989 0.6718; 0.8264 0.2808 0.7022; 0.6660 0.1632 0.9402; 0.8160 0.4299 0.9275; 0.6711 0.5068 0.1569; 0.8542 0.7388 0.1918; 0.6848 0.6767 0.4401; 0.8157 0.9029 0.4634; 0.6911 0.5095 0.7031; 0.8136 0.7331 0.6733; 0.6728 0.6474 0.9219; 0.8312 0.9076 0.9335"}}, "run_times": ["one phase's search with PET-MAD, and its r²SCAN+rVV10 relaxations in our DFT code, 2 runs (96 atoms): 97 to 276 s each on 8 vCPUs (Intel Xeon).", "r²SCAN+rVV10 relaxations and responses to fields and strains, for 1 phase, in our DFT code (96 atoms): 3,577 s on 16 vCPUs (Intel Xeon).", "the phases relaxed again in r²SCAN, in our DFT code, with steps from PET-MAD (96 atoms): 58 s on 8 vCPUs (Intel Xeon).", "r²SCAN relaxations and responses to fields and strains, for 1 phase, in our DFT code (96 atoms): 1,733 s on 16 vCPUs (AMD EPYC).", "the phases relaxed again in PBEsol, in our DFT code, with steps from PET-MAD (96 atoms): 43 s on 8 vCPUs (Intel Xeon).", "PBEsol relaxations and responses to fields and strains, for 1 phase, in our DFT code (96 atoms): 1,512 s on 16 vCPUs (Intel Xeon).", "the phases relaxed again in LDA, in our DFT code, with steps from PET-MAD (96 atoms): 71 s on 8 vCPUs (Intel Xeon).", "LDA relaxations and responses to fields and strains, for 1 phase, in our DFT code (96 atoms): 1,355 s on 16 vCPUs (Intel Xeon).", "HSE06 relaxations and responses to fields and strains, for 1 phase, in our DFT code (96 atoms): 10,182 s on 16 vCPUs (Intel Xeon)."]}